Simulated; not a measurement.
{"formula": "La3Cu11", "space_group": "Immm", "property": "optical response and colour of a metal", "method": {"name": "r²SCAN", "program": "dft", "known_error": "In our tests on 21 metals, its reflectance near 633 nm missed the measured one by 4 percentage points in the median, but by 19 to 28 in copper, TiN and AuAl₂, and in an earlier test by 38 in VN."}, "notes": ["The spectrum is that of independent particles, without local fields or spin–orbit coupling. The free electrons' damping isn't calculated, but taken as 0.1 eV. The transitions between bands are smeared by 0.1 eV, and their lifetimes, which would smooth peaks and dips, are left out.", "A reflectance is a flat surface's at normal incidence, and the colour is that of its mirror reflection in daylight. They and ε are means over polarisations. The film is free-standing and has that mean ε, and the sunlight is AM1.5G. The sphere is far smaller than the wavelength, and a value for a range is a mean over photon energy.", "r²SCAN puts the filled d bands of Cu too high, so any transitions from them begin too low, in a true metal by some tenths of an eV. r²SCAN misplaces the f levels of La, so the transitions from or to them are unreliable.", "The lowest plasmon is taken as the first energy at which ε₁ rises through zero with an ε₂ under 2, or under 5 if that zero is sharp. The strongest peak of energy loss can lie far higher. Over 8 eV ε₁ often grazes zero, so the plasmon can be many eV wide, and another zero could have counted. Its energy hasn't been tested against measurement."], "values": {"unscreened_plasma_energy_of_free_electrons_eV": 3.49, "least_unscreened_plasma_energy_over_polarisations_eV": 2.69, "polarisation_of_plasmon_and_onset": "along a", "lowest_plasmon_eV": 12.21, "interband_onset_eV": null, "reflectance_percent": {"450 nm": 52, "550 nm": 54, "633 nm": 62, "650 nm": 63}, "permittivity_at_633_nm": {"ε1": -8.2, "ε2": 15}, "interband_ε2": {"0.5 eV": 112, "0.75 eV": 56, "1 eV": 37, "1.25 eV": 31, "1.5 eV": 24, "2 eV": 14, "3 eV": 11, "5 eV": 6.0}, "plasmonic_quality_−ε1/ε2_at_633_nm": 0.53, "colour_CIELAB": {"L*": 79, "a*": 5, "b*": 4, "C*": 6}, "sunlight_absorbed_by_an_opaque_piece_percent": 36, "daylight_through_a_10_nm_film_percent": 32, "width_of_hyperbolic_range_eV": 0.0, "absorption_of_a_small_sphere_in_water_um2_per_um3": {"400 to 700 nm": 20, "700 to 1350 nm": 4.8}, "mean_interband_ε2_from_800_to_2500_nm": 46}, "structure": {"cell": {"a": 4.224, "b": 9.03, "c": 12.359}, "sites": [["La", "2a", 0, 0, 0], ["La", "4i", 0, 0, 0.3063], ["Cu", "2d", 0.5, 0, 0.5], ["Cu", "4h", 0, 0.2144, 0.5], ["Cu", "8l", 0, 0.2802, 0.1136], ["Cu", "8l", 0, 0.3441, 0.3212]], "relaxed_in": "r²SCAN", "starting_structure": "a calculated one from the Alexandria database"}, "ground_state": {"method": "r²SCAN", "program": "dft", "energy_above_hull_meV_per_atom": 22, "magnetic_order": "none"}, "notes_on_the_results": {"notes": ["The free electrons' plasma energy is 3.49 eV (4.5 along a, 2.7 along b and 3.1 along c). The plasmon is given for light polarised along a, where the crystal conducts best. With the transitions between bands, the lowest plasmon lies at 12.21 eV, where that polarisation's ε₁ rises through zero and ε₂, with the free electrons' part, is 1.0.", "For light polarised along a, the ε₂ of the transitions between bands is already over 1 at 0.3 eV, the lowest energy that is looked at, so no onset is given. A clear window, in which it stays under 1 just above the plasmon, is looked for only where the plasmon lies under 5 eV.", "At 633 nm, depending on the polarisation, it reflects 66% along a, 58% along b and 63% along c, a contrast of 8 points.", "The absorption of a small sphere of it in water has no strong, clear peak between 0.5 and 5 eV, but rises to 84 μm² per μm³ by 5 eV. The sphere's plasmon needs ε₁ near −3.5 and a small ε₂.", "From 3.00 eV to 3.16 eV, ε₁ is negative for one polarisation and positive for another. But to count as hyperbolic it has to be larger in size than ε₂ in both, and no such range is 0.05 eV wide. Within that stretch it comes nearest at 3.08 eV, where ε is −4.1 + 9.3i along a, 0.22 + 12i along b and −3.7 + 12i along c."]}, "run_times": {"this_property": ["r²SCAN single point with independent-particle optics (14 atoms, 288 k-points, 144-point k-mesh for the optics, 228 bands, k·p interpolation between the k-points): 3.5 min on 4 vCPUs (AMD EPYC)."]}}